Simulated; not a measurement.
{"formula": "TlCl", "space_group": "Pm-3m", "property": "relaxed structure and ground state", "method": {"name": "r²SCAN+D3", "program": "dft", "in_general": "The crystal is relaxed with density functional theory in a plane-wave PAW code, using r²SCAN+D3, with spin. That is r²SCAN, a meta-GGA functional, with the D3(BJ) correction for dispersion forces. DFT starts from a learned potential's guess (PET-MAD or PET-OMat) where that lies near the starting structure, and from the starting structure too where the guess goes far. A few collinear magnetic orders are tried wherever a moment survives, and the relaxation keeps the starting symmetry unless such an order lowers it. All this is at 0 K, for perfectly ordered crystals, without zero-point energy, spin–orbit coupling or a Hubbard U. D3 adds an attraction between pairs of atoms, whose strength goes by their elements and their numbers of neighbours. It is used with Becke–Johnson damping and without its three-body term. D4 has one, but its pair terms differ too, since they depend on charges and have other fitted numbers. In the binding between layers, chains or molecules, that difference outweighed the triples in about half of 38 crystals that we compared. For some elements the pairs' strength can change abruptly with the number of neighbours, which put steps of up to 75 meV per atom in the energies of their measured crystals as we scaled the cells. Such steps turned up with Cr, Mn, Fe, Co, Ni, Ge, Mo, Tc, Ru, Pd, In, Sn, W, Re, Tl and Pb, though seldom with some of them.", "caveats": ["Spin–orbit coupling, which is left out, may narrow this gap. In our tests on 202 insulators with thallium, pooled over methods from PBE and r²SCAN to hybrids and G₀W₀, it took 0.15 eV off the gap in the median, and up to 1.0."]}, "notes": ["The dispersion term of r²SCAN+D3 can change abruptly with an atom's number of neighbours. As we scaled measured crystals' cells, this put steps of up to 6 meV per atom in the energies of some with Tl. We didn't check this crystal or its elements' references for such a step. One could make its cell and energy wrong."], "caution": "Some of these results are doubtful; see the notes after them.", "structure": {"cell": {"a": 3.81}, "sites": [["Tl", "1a", 0, 0, 0], ["Cl", "1b", 0.5, 0.5, 0.5]], "relaxed_in": "r²SCAN+D3", "starting_structure": "a measured one from the Crystallography Open Database", "before_relaxation": {"space_group": "Pm-3m", "cell": {"a": 3.834}, "sites": [["Tl", "1a", 0, 0, 0], ["Cl", "1b", 0.5, 0.5, 0.5]]}}, "values": {"volume_Å3_per_atom": 27.65, "density_g_per_cm3": 7.2, "formation_energy_eV_per_atom": -1.214, "band_gap_eV": 2.45, "least_direct_gap_eV": 2.45, "magnetic_order": "none"}, "measured": ["Measured at an unlisted temperature: a = 3.834 Å (Wyckoff, Crystal Structures, volume 1, 1963; COD 9008794). That cell is probably in the old kX units, and so may be 0.2% too short. The relaxed volume is 1.9% smaller."], "notes_on_the_results": {"notes": ["Relaxed TlCl: space group Pm-3m, 2 atoms in the primitive cell, 27.65 Å³ per atom, 7.20 g/cm³", "Neighbours: Tl has 8 Cl at 3.30 Å [TlCl₈ cube]. Cl has 8 Tl at 3.30 Å. The shortest Tl–Tl distance is 3.81 Å.", "Formation energy: −1.214 eV per atom, from hcp Tl (space group P6_3/mmc) and Cl₂ molecules.", "D3's coefficients for Tl aren't steady in this crystal. As its lengths go from 85% to 102%, their change moves D3's energy by 8.1 meV per atom, by the program s-dftd3. In our tests of HSE06+D3, crystals in which it moved by over 8 meV per atom typically came out 2% larger in volume than in r²SCAN+rVV10, and others 3% smaller. So this cell and its energy may be false.", "Magnetism: no moments survive from a start with parallel spins.", "Band gap (r²SCAN+D3): 2.45 eV, direct, at X. Spin–orbit coupling, which is left out, may narrow this gap. In our tests on 202 insulators with thallium, pooled over methods from PBE and r²SCAN to hybrids and G₀W₀, it took 0.15 eV off the gap in the median, and up to 1.0."], "on_the_method": {"caveats": ["D3's coefficients for Tl aren't steady in this crystal. As its lengths go from 85% to 102%, their change moves D3's energy by 8.1 meV per atom, by the program s-dftd3. In our tests of HSE06+D3, crystals in which it moved by over 8 meV per atom typically came out 2% larger in volume than in r²SCAN+rVV10, and others 3% smaller. So this cell and its energy may be false.", "D3's coefficients change steeply with this crystal's size, which may have given it a false cell, energy, modulus or magnetic order."]}}, "run_times": {"this_calculation": ["The learned potential PET-MAD, first guess at the structure, which DFT may not use (2 atoms): 14 s on 4 vCPUs (AMD EPYC).", "r²SCAN+D3 single point (2 atoms, 256 k-points, spin-polarised): 2 s on 4 vCPUs (Intel Xeon).", "r²SCAN+D3 relaxation, 2 runs (2 atoms): 3 s (256 k-points, 6 steps) and 3 s (686 k-points, 4 steps) on 4 vCPUs (Intel Xeon).", "r²SCAN+D3 single point with band energies, 2 runs (2 atoms, 256 k-points): 1 s (bands at 16 k-points) and 2 s (bands at 73 k-points) on 4 vCPUs (Intel Xeon).", "s-dftd3, D3 dispersion energies at several volumes (2 atoms): 1 s on 4 vCPUs (AMD EPYC).", "Together these used 1.7 vCPU-minutes."]}}